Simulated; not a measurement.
{"property": "hyperfine couplings of a paramagnetic defect, as ESR and ENDOR would see them", "host": "monoclinic HfO₂", "formula": "HfO2", "defect": "B on a site of Hf", "symbol": "B_Hf", "charge": 0, "spin_S": "1/2", "method": "Every coupling is calculated by DFT, and not measured, in the plane-wave PAW program VASP 6.6.1 (a patched build), with the tensors as in Szász, Hornos, Marsman and Gali (Phys. Rev. B 88, 075202). Each is under its method's name: the screened hybrid HSE06; DD-PBE0, an unscreened hybrid with a share of 1/ε∞ = 0.22 of exact exchange (with ε∞ from r²SCAN in our DFT code); the meta-GGA r²SCAN; or the GGA PBEsol. With less exact exchange a trapped carrier tends to spread further. The cell has 144 sites, on r²SCAN's lattice from our DFT code, with the Γ point alone, a cutoff of 400 eV and the PAW files B, Hf_sv and O. The starting structure and the spin came from an earlier search over sites, shapes and spins, in r²SCAN and HSE06 in our DFT code. HSE06 relaxed it at that spin, aiming at forces under 0.05 eV/Å. Each method was then made self-consistent at that one structure and spin, from HSE06's orbitals. The contact term includes VASP's perturbative term for the core's polarisation at B and O, which VASP finds with a GGA's potential in every method. It leaves out the frozen core's polarisation at Hf. No quadrupole coupling is given for Hf, as the field gradient there depends too much on the PAW file or on spin–orbit coupling. The calculation is scalar-relativistic, with no spin–orbit coupling, and so has no g shift and no orbital term. It has no vibrations either. Nuclear spins, moments and abundances are from EasySpin's table, after Stone (IAEA INDC(NDS)-0658 and 0650).", "lab_check": "For nuclei other than transition-metal guests' own, the method passed its check against 73 measured couplings of 45 centres: HSE06's median error in a coupling's size was 7%, with 65 within 30%. DD-PBE0's was 7%, r²SCAN's 10% and PBEsol's 19%. HSE06's median error in 16 measured quadrupole couplings' sizes was 8%, and 58 of 71 centres had the point group of their source's model. Signs weren't checked, and many of the measured values were read from abstracts or from others' tables. Another 8 measured centres have no finished calculation.", "known_error": "In tests in HSE06 on a few centres, the largest coupling of the atom with the most spin changed by up to 7% in a cell twice as large (5 centres, in SiC, AlN, Si₃N₄ and HfO₂), by up to 3% with a higher cutoff and finer grids (9 centres), and by under 1% when relaxed further (10). In the first two of those tests, weaker couplings changed by up to 11% and 6%. All of those were at the Γ point. For five more centres in smaller cells of InGaZnO₄, In₂O₃ and ZnO, three of them at a mean-value point, the higher cutoff and finer grids changed none by over 4%. In narrower gaps the spin reaches further, and the errors are larger: for Se⁺ in Si, in PBEsol, 512 sites on a mesh changed the nearest Si's coupling by about 20%, and a weaker one by over a factor of two. Each PAW file was tested on a few small radicals or free ions, against all-electron X2C in PySCF in the same functional, with the coupling's operator by our own code. Each isotope below has VASP's error in a for the worst test with s-like spin, and for the worst with pure p or d spin, whose a comes from polarisation alone, where there was such a test. Those errors are percentages of the all-electron HSE06 value, and a positive one lies on the side away from zero. With p or d spin, much of r²SCAN's and PBEsol's difference from HSE06 in a is this error in the core's treatment, so b and the atoms' spins compare the functionals more fairly. The field gradients weren't tested in that way. Quadrupole couplings of B, Zn, Ga, Ge and In may be somewhat off. Searching 47 defects again, with three times the random moves, found a state that was over 0.1 eV lower at 5 of their 154 stable charges (3%), all in oxides.", "definitions": "Couplings are for H = S·A·I, with the state's whole spin S, and include the sign of the isotope's magnetic moment. The isotropic part a is the contact term. The axial part b is half of the dipolar principal value of largest size, so an axial tensor has a + 2b along its axis and a − b across it. At g = 2, 28.0 MHz splits a line by 1 mT. Vzz is the electric field gradient's principal value of largest size, and η is |Vxx − Vyy|/|Vzz|. In the methods other than HSE06, b and Vzz are from the principal values whose axes lie nearest to HSE06's. An atom's spin is the net spin, in electrons, of all the space that is nearer to it than to any other atom, so a vacancy's is shared among its neighbours. The parts by angular momentum are those within its PAW sphere, which misses much of a diffuse orbital and can take in some of a neighbour's. Places are in Å from the defect's middle. They and the axes are in the Cartesian frame of the primitive cell below. A small v is a vacancy.", "structure_in_HSE06": {"in_words": "One B lies between the sites, with 3 O at 1.37 to 1.40 Å and 1 Hf at 2.54 Å. A 7-fold site of Hf is empty, 1.29 Å from the B.", "atoms_as_element_x_y_z_spin": ["B 0.59 -0.21 0.15 0.00", "O 0.65 -1.18 -0.81 0.00", "O 1.18 1.03 0.06 0.00", "O 0.28 -0.54 1.47 0.00", "O -1.45 1.78 -1.68 0.66", "O -2.31 -1.01 0.98 0.00", "O -1.80 -0.95 -1.92 0.00", "O -1.81 1.90 1.13 0.01", "Hf 1.94 0.67 2.10 0.00", "O 2.99 -0.93 0.82 0.00", "Hf 2.37 -2.43 -0.58 0.00", "O -3.46 2.13 -2.45 0.31"]}, "spin_on_all_atoms_by_element": {"HSE06": {"B": 0.0, "Hf": -0.03, "O": 1.03}, "DD-PBE0": {"B": 0.0, "Hf": -0.02, "O": 1.02}, "r²SCAN": {"B": 0.0, "Hf": -0.03, "O": 1.03}, "PBEsol": {"B": 0.0, "Hf": -0.02, "O": 1.02}}, "isotopes": {"¹¹B": {"I": "3/2", "γ/2π_MHz/T": 13.663, "Q_barn": 0.04059, "natural_abundance_percent": 80.1, "tests_on_radicals": {"with s-like spin": {"all_electron_a_in_HSE06_MHz": 375, "VASP's_error_percent": {"HSE06": 1, "r²SCAN": 2, "PBEsol": 4}}, "with pure p spin": {"all_electron_a_in_HSE06_MHz": -22.0, "VASP's_error_percent": {"HSE06": 99, "r²SCAN": -81, "PBEsol": 5}}, "VASP's_error_in_b_in_HSE06_percent": 2}}, "¹⁷O": {"I": "5/2", "γ/2π_MHz/T": -5.774, "Q_barn": -0.0256, "natural_abundance_percent": 0.038, "tests_on_radicals": {"with s-like spin": {"all_electron_a_in_HSE06_MHz": -275, "VASP's_error_percent": {"HSE06": 3, "r²SCAN": 15, "PBEsol": 6}}, "with pure p spin": {"all_electron_a_in_HSE06_MHz": -58.8, "VASP's_error_percent": {"HSE06": 5, "r²SCAN": 69, "PBEsol": 19}}, "VASP's_error_in_b_in_HSE06_percent": 2}}, "¹⁷⁷Hf": {"I": "7/2", "γ/2π_MHz/T": 1.728, "Q_barn": 3.37, "natural_abundance_percent": 18.6, "tests_on_radicals": {"with pure d spin": "none", "with s-like spin": {"all_electron_a_in_HSE06_MHz": 511, "VASP's_error_percent": {"HSE06": 10, "r²SCAN": 10, "PBEsol": 12}}, "VASP's_error_in_b_in_HSE06_percent": -7}}}, "about_the_shells": "No symmetry was imposed on the runs. The approximate point group has those of the crystal's operations that keep the nearby atoms within 0.07 Å (0.2 Å in a flexible network, if its bonds match), and the main spins and their couplings within 15%, in HSE06 or on a mesh if one was run. Spins and tensors are averaged over it, since the supercell and its k-point often have less symmetry than the defect. Where they split like nuclei by more than that, the group found is too low. A shell is the nuclei of one element that lie about as far from the defect's middle and whose principal values match within about 5% of the largest, by symmetry or by chance. Its values are their mean, and its place, neighbours and axis are those of one of them. Only the defect's own atoms, those with the most spin and the most strongly coupled are given, and none that lies nearly as close to the defect's image in the next cell. The values are for one frozen structure, whose spin can be gathered on fewer atoms than ESR finds. A real centre that hops or tunnels between like distortions shows their average, and one on another of the host's sites may differ.", "approximate_point_group": "C1", "shells": [{"nucleus": "¹¹B", "count": 1, "role": "the defect's own", "place_Å": "0.59 -0.21 0.15", "from_the_nearest_atom_with_the_most_spin_Å": 3.39, "neighbours": "3 O at 1.37 to 1.40 Å and 1 Hf at 2.54 Å", "spin_on_each_atom": {"HSE06": 0.0, "DD-PBE0": 0.0, "r²SCAN": 0.0, "PBEsol": 0.0}, "isotropic_a_MHz": {"HSE06": -0.03, "DD-PBE0": -0.02, "r²SCAN": -0.03, "PBEsol": 0.02}, "core's_part_of_a_in_HSE06_MHz": 0.03, "axial_b_MHz": {"HSE06": 0.53, "DD-PBE0": 0.52, "r²SCAN": 0.5, "PBEsol": 0.44}, "principal_values_in_HSE06_MHz": [1.03, -0.61, -0.51], "axis_of_b_in_HSE06": "-0.57 0.62 -0.54", "quadrupole_coupling_eQVzz/h_MHz": {"HSE06": 3.46, "DD-PBE0": 3.44, "r²SCAN": 3.45, "PBEsol": 3.14}, "η_in_HSE06": 0.13}, {"nucleus": "¹⁷O", "count": 1, "role": "the one with the most spin in HSE06", "place_Å": "-1.45 1.78 -1.68", "neighbours": "3 Hf at 2.11 to 2.23 Å and 1 O at 2.19 Å", "spin_on_each_atom": {"HSE06": 0.663, "DD-PBE0": 0.653, "r²SCAN": 0.617, "PBEsol": 0.537}, "spin_in_its_sphere_in_HSE06": {"s": 0.01, "p": 0.554}, "isotropic_a_MHz": {"HSE06": -38.5, "DD-PBE0": -35.5, "r²SCAN": -74.6, "PBEsol": -20.2}, "core's_part_of_a_in_HSE06_MHz": 89.7, "axial_b_MHz": {"HSE06": -104, "DD-PBE0": -103, "r²SCAN": -97.7, "PBEsol": -82.7}, "principal_values_in_HSE06_MHz": [-247, 66.1, 65.7], "axis_of_b_in_HSE06": "0.76 -0.39 0.52", "quadrupole_coupling_eQVzz/h_MHz": {"HSE06": -10.8, "DD-PBE0": -10.6, "r²SCAN": -9.76, "PBEsol": -7.88}, "η_in_HSE06": 0.09}, {"nucleus": "¹⁷O", "count": 1, "place_Å": "-3.46 2.13 -2.45", "from_the_nearest_atom_with_the_most_spin_Å": 2.19, "neighbours": "3 Hf at 2.08 to 2.19 Å and 1 O at 2.19 Å", "spin_on_each_atom": {"HSE06": 0.309, "DD-PBE0": 0.313, "r²SCAN": 0.312, "PBEsol": 0.314}, "spin_in_its_sphere_in_HSE06": {"s": 0.009, "p": 0.266}, "isotropic_a_MHz": {"HSE06": -57.1, "DD-PBE0": -54.6, "r²SCAN": -68.5, "PBEsol": -39.6}, "core's_part_of_a_in_HSE06_MHz": 43.1, "axial_b_MHz": {"HSE06": -50.4, "DD-PBE0": -50.9, "r²SCAN": -50.4, "PBEsol": -48.5}, "principal_values_in_HSE06_MHz": [-158, -7.18, -6.3], "axis_of_b_in_HSE06": "0.96 0.16 0.25", "quadrupole_coupling_eQVzz/h_MHz": {"HSE06": -5.52, "DD-PBE0": -5.57, "r²SCAN": -5.37, "PBEsol": -5.19}, "η_in_HSE06": 0.43}, {"nucleus": "¹⁷⁷Hf", "count": 1, "place_Å": "-5.26 3.26 -2.74", "from_the_nearest_atom_with_the_most_spin_Å": 4.22, "neighbours": "7 O at 2.03 to 2.25 Å", "spin_on_each_atom": {"HSE06": 0.009, "DD-PBE0": 0.009, "r²SCAN": 0.008, "PBEsol": 0.009}, "spin_in_its_sphere_in_HSE06": {"s": 0.001, "p": 0.003, "d": 0.005}, "isotropic_a_MHz": {"HSE06": 30.9, "DD-PBE0": 31.3, "r²SCAN": 29.2, "PBEsol": 25.9}, "axial_b_MHz": {"HSE06": 4.94, "DD-PBE0": 5.06, "r²SCAN": 5.2, "PBEsol": 5.83}, "principal_values_in_HSE06_MHz": [40.8, 26.1, 25.9], "axis_of_b_in_HSE06": "0.80 -0.58 0.15"}, {"nucleus": "¹⁷⁷Hf", "count": 1, "place_Å": "-2.83 2.81 -0.47", "from_the_nearest_atom_with_the_most_spin_Å": 2.11, "neighbours": "7 O at 2.02 to 2.35 Å", "spin_on_each_atom": {"HSE06": -0.015, "DD-PBE0": -0.014, "r²SCAN": -0.013, "PBEsol": -0.01}, "spin_in_its_sphere_in_HSE06": {"s": -0.001, "d": -0.014}, "isotropic_a_MHz": {"HSE06": -33.6, "DD-PBE0": -32.5, "r²SCAN": -29.3, "PBEsol": -23.7}, "axial_b_MHz": {"HSE06": 1.03, "DD-PBE0": 1.09, "r²SCAN": 1.27, "PBEsol": 1.95}, "principal_values_in_HSE06_MHz": [-35.4, -33.8, -31.5]}, {"nucleus": "¹⁷⁷Hf", "count": 1, "place_Å": "-2.36 0.54 -3.22", "from_the_nearest_atom_with_the_most_spin_Å": 2.18, "neighbours": "7 O at 2.03 to 2.20 Å", "spin_on_each_atom": {"HSE06": -0.014, "DD-PBE0": -0.013, "r²SCAN": -0.013, "PBEsol": -0.01}, "spin_in_its_sphere_in_HSE06": {"s": -0.001, "p": -0.001, "d": -0.013}, "isotropic_a_MHz": {"HSE06": -22.9, "DD-PBE0": -22.2, "r²SCAN": -21.3, "PBEsol": -17.9}, "axial_b_MHz": {"HSE06": -0.75, "DD-PBE0": -0.73, "r²SCAN": -0.7, "PBEsol": -0.62}, "principal_values_in_HSE06_MHz": [-24.3, -22.8, -21.4]}, {"nucleus": "¹⁷⁷Hf", "count": 1, "place_Å": "-0.17 3.25 -2.78", "from_the_nearest_atom_with_the_most_spin_Å": 2.23, "neighbours": "7 O at 2.03 to 2.23 Å", "spin_on_each_atom": {"HSE06": -0.006, "DD-PBE0": -0.005, "r²SCAN": -0.006, "PBEsol": -0.004}, "spin_in_its_sphere_in_HSE06": {"p": -0.001, "d": -0.005}, "isotropic_a_MHz": {"HSE06": -10.8, "DD-PBE0": -10.5, "r²SCAN": -11.1, "PBEsol": -9.38}, "axial_b_MHz": {"HSE06": -0.71, "DD-PBE0": -0.69, "r²SCAN": -0.68, "PBEsol": -0.48}, "principal_values_in_HSE06_MHz": [-12.2, -10.1, -10.1], "axis_of_b_in_HSE06": "0.48 0.71 -0.51"}, {"nucleus": "¹⁷O", "count": 1, "place_Å": "-1.81 1.90 1.13", "from_the_nearest_atom_with_the_most_spin_Å": 2.83, "neighbours": "3 Hf at 2.05 to 2.10 Å", "spin_on_each_atom": {"HSE06": 0.011, "DD-PBE0": 0.011, "r²SCAN": 0.017, "PBEsol": 0.024}, "spin_in_its_sphere_in_HSE06": {"s": 0.001, "p": 0.01}, "isotropic_a_MHz": {"HSE06": -4.08, "DD-PBE0": -4.05, "r²SCAN": -5.13, "PBEsol": -4.28}, "core's_part_of_a_in_HSE06_MHz": 1.62, "axial_b_MHz": {"HSE06": -2.34, "DD-PBE0": -2.43, "r²SCAN": -3.27, "PBEsol": -4.15}, "principal_values_in_HSE06_MHz": [-8.76, -1.83, -1.65], "axis_of_b_in_HSE06": "-0.11 -0.06 0.99", "quadrupole_coupling_eQVzz/h_MHz": {"HSE06": 0.91, "DD-PBE0": 0.9, "r²SCAN": 0.93, "PBEsol": 0.93}, "η_in_HSE06": 0.81}], "agreement_between_methods": {"about": "Each is against HSE06. The overlap is 1 − Σ|s − s′|/Σ(|s| + |s′|) over all atoms, and is 1 where their spins are the same. The counts and the mean are over the shells above that have a principal value of 5 MHz or more in HSE06, and the mean is of the changes' sizes, in the principal value whose axis lies nearest to that of HSE06's largest. DD-PBE0 has nearly HSE06's share of exact exchange in this host, so their agreement is little test.", "DD-PBE0": {"overlap_of_the_atoms'_spins": 0.99, "shells_with_the_same_sign_of_a": "7 of 7", "same_strongest_shell": true, "mean_change_in_the_largest_principal_value_percent": 2}, "r²SCAN": {"overlap_of_the_atoms'_spins": 0.96, "shells_with_the_same_sign_of_a": "7 of 7", "same_strongest_shell": true, "mean_change_in_the_largest_principal_value_percent": 10}, "PBEsol": {"overlap_of_the_atoms'_spins": 0.88, "shells_with_the_same_sign_of_a": "7 of 7", "same_strongest_shell": true, "mean_change_in_the_largest_principal_value_percent": 22}}, "host_crystal": {"space_group": "P2_1/c", "primitive_cell_Å": ["5.1136 0.0000 -0.0068", "0.0000 5.1816 0.0000", "-0.8647 0.0000 5.2237"], "supercell_matrix": [[-1, 2, -1], [1, 2, 1], [2, -1, -1]], "nearest_image_Å": 12.4}, "run_times": ["a rough start in PBEsol or PBEsol+U, an HSE06 relaxation, and the couplings in HSE06 and then in the three other methods, in VASP (144 atoms): 11,293 s on 16 vCPUs (AMD EPYC)."]}